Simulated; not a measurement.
{"reaction": "[MoF4]2 → 2 MoF4", "what": "Splitting the dimer of molybdenum tetrafluoride, in the gas", "about": "Each species is calculated as one uncharged molecule in vacuum, in its lowest form found, whatever its form in a real solid, liquid or vapour. Molecules are chosen to fill series, and some have never been made.", "series": ["Splitting the dimer of MF4, in the gas", "Splitting the dimer of MoZ4, in the gas"], "method": {"program": "Our DFT code, in Gaussian basis sets, with all electrons and scalar relativity (X2C).", "structures": "Shapes, conformers and spins were searched with the learned potential OrbMol-v2. The lowest few of each spin were then relaxed in PBE0-D3(BJ), which also gave the harmonic vibrations. That used x2c-TZVPPall on C and H, and the energies' basis on other atoms.", "energies": "Single points on those structures, each with a search for lower electronic states, in x2c-TZVPPall (quadruple zeta from K on) with added diffuse functions, and with no counterpoise correction. Open shells are unrestricted, and so is a singlet where that lowers it. Each species has the spin that is lowest in ωB97M-V, which is the main method. ωB97M(2) is a double hybrid. Its second-order term can fail badly for a partly filled d shell, above all in the first row.", "CCSD(T)": "On restricted Hartree–Fock orbitals, in x2c-TZVPPall, plus MP2's change on going to x2c-QZVPPall with added diffuse functions. Hf to Hg instead have cc-pwCVTZ-PP and cc-pwCVQZ-PP, with core potentials. The valence is correlated, with any shells just under it, and the rest is frozen. It isn't extrapolated to a complete basis.", "ωB97M-V in PySCF": "A repeat in a second code, PySCF, on the same structures, in def2-TZVPPD, which has core potentials beyond Kr and otherwise no relativity.", "thermal_terms": "An ideal gas at 1 bar, of rigid rotors with PBE0-D3(BJ)'s unscaled harmonic vibrations. The entropy of modes under about 100 cm⁻¹ is damped by Grimme's formula. Only one conformer counts, so entropies and free energies of floppy molecules are rough. All the methods share these terms, and the spin–orbit shift.", "charges_and_bond_orders": "Intrinsic charges and spin populations come from our DFT code's own form of intrinsic atomic orbitals, and bond orders are Wiberg–Mayer indices in similar orbitals.", "spin_orbit_coupling": "Its shift is that of self-consistent two-component PBE0, in a triple-zeta basis with spin–orbit core potentials on heavy atoms. A light degenerate radical has its first-order lowering instead, and a free F, Cl or Br atom has its hydride's shift plus that lowering (an atom's from our DFT code's built-in PBE atom)."}, "check_against_measurements": "This reaction counts as unchecked, as the check had too few cases like it. On 20 measured enthalpies of splitting dimers (halides of Li, Na, K, Al, Ga, In, Sn and Fe, and Al2Me6), ωB97M-V is off by a mean of 5 kJ/mol (3.1%), and passes the marks that were set beforehand.", "check_of_the_search": "Of 139 random reactions that were searched again, with 2.5 times the effort and other random starts, 0 of 263 species and 2 of 32 saddles came out over 4 kJ/mol lower. The largest fall in a barrier was 41 kJ/mol (13%). The reaction enthalpies moved by a mean of 0.1 kJ/mol (0.04%). That leaves out 1 whose repeat hadn't ended.", "doubts": ["Some of these results are doubtful; see the notes after them."], "products_less_reactants": {"enthalpy_at_298_K_kJ_per_mol": {"ωB97M-V": 100.7, "PBE0-D3(BJ)": 87.5, "r²SCAN-D4": 99.8, "ωB97M(2)": 103.2, "CCSD(T)": 108.2, "ωB97M-V in PySCF": 99.7}, "agreement": "The 6 values agree on its sign. They span 21 kJ/mol, or 21% of ωB97M-V's.", "its_parts_kJ_per_mol": {"ωB97M-V electronic energy": 106.6, "spin–orbit shift": -0.1, "PBE0-D3(BJ) zero-point energy": -7.3, "heating to 298 K": 1.4}, "PBE0-D3(BJ)_entropy_at_298_K_J_per_mol_K": 176, "ωB97M-V_Gibbs_energy_at_1_bar_kJ_per_mol": {"298 K": 48, "500 K": 13, "700 K": -21}, "D3(BJ)_dispersion's_part_of_PBE0's_value_kJ_per_mol": 12.2}, "ceilings_on_the_rate": {"method": "A rough ceiling, as no path was searched: the equilibrium constant, times the rate at which the two products would rejoin if every collision of hard spheres 5 Å across did so, and at most kT/h. A barrier to rejoining, a change of spin or the need to line up makes the real rate lower, perhaps by powers of ten. It's the forward rate alone, in the high-pressure limit, so a small molecule at a reactor's pressure can be far slower, and a surface far faster. The rates aren't checked against measurements, and an error of 10 kJ/mol changes one 8-fold at 300 °C. The methods share their entropies, whose error can be tenfold too, and isn't in the spread.", "200 °C": {"log10_of_the_rate_per_s": {"ωB97M-V": 7.4, "PBE0-D3(BJ)": 8.8, "r²SCAN-D4": 7.5, "ωB97M(2)": 7.1, "CCSD(T)": 6.5}, "spread_across_methods_in_powers_of_ten": 2.3, "in_ωB97M-V": {"set_by": "the products' parting", "ΔH_kJ_per_mol": 98, "log10_of_the_prefactor_of_exp(−ΔH/RT)_per_s": 18.2}}, "300 °C": {"log10_of_the_rate_per_s": {"ωB97M-V": 9.2, "PBE0-D3(BJ)": 10.5, "r²SCAN-D4": 9.3, "ωB97M(2)": 9.0, "CCSD(T)": 8.6}, "spread_across_methods_in_powers_of_ten": 1.9, "in_ωB97M-V": {"set_by": "the products' parting", "ΔH_kJ_per_mol": 97, "log10_of_the_prefactor_of_exp(−ΔH/RT)_per_s": 18.1}}, "400 °C": {"log10_of_the_rate_per_s": {"ωB97M-V": 10.5, "PBE0-D3(BJ)": 11.6, "r²SCAN-D4": 10.6, "ωB97M(2)": 10.3, "CCSD(T)": 10.0}, "spread_across_methods_in_powers_of_ten": 1.6, "in_ωB97M-V": {"set_by": "the products' parting", "ΔH_kJ_per_mol": 95, "log10_of_the_prefactor_of_exp(−ΔH/RT)_per_s": 17.9}}}, "species": [{"species": "[MoF4]2", "name": "molybdenum tetrafluoride dimer", "formula": "F8Mo2", "spin": "quintet", "⟨S²⟩_in_ωB97M-V": 6.009, "spins_tried": ["singlet", "quintet"], "electronic_energies_of_other_low_spins_over_this_one_kJ_per_mol": {"broken-symmetry singlet (a mixture of spins, with ⟨S²⟩ = 2.01 in ωB97M-V)": {"ωB97M-V": 0.9, "PBE0-D3(BJ)": 0.9, "r²SCAN-D4": 1.5, "ωB97M(2)": 0.8}}, "starts_relaxed": {"by the learned potential": 54, "by DFT, until clearly higher": 5}, "in_PBE0-D3(BJ)": {"bonds_to_the_centre": [{"ligand": "F", "count": 4, "distances_Å": {"Mo–F": 1.832}, "bond_order": 0.85, "relaxed_force_constant_N_per_m": 460, "ligand's_intrinsic_charge_e": -0.45}, {"ligand": "F", "count": 2, "binds": "bridging", "distances_Å": {"Mo–F": [1.937, 2.228]}, "sum_of_those_bonds'_orders": 0.77, "ligand's_intrinsic_charge_e": -0.51}, {"ligand": "F", "count": 2, "distances_Å": {"Mo–F": 1.86}, "bond_order": 0.8, "relaxed_force_constant_N_per_m": 426, "ligand's_intrinsic_charge_e": -0.49}], "angles_degrees": {"F–Mo–F": [73, 84, 97, 101, 117, 118, 170]}, "distance_between_the_centres_Å": 3.351, "bond_order_between_the_centres": 0.0, "centre's_charge_e": {"intrinsic": 1.91, "Bader": 2.51}, "centre's_intrinsic_spin_population": 1.75, "dipole_moment_D": 0.01, "highest_filled_level_eV": -7.79, "orbital_gap_eV": 4.39, "zero_point_energy_kJ_per_mol": 47.1, "entropy_at_298_K_J_per_mol_K": 510, "strongest_harmonic_infrared_bands_[cm⁻¹,km/mol]": [[315, 136], [579, 331], [685, 301], [708, 135], [720, 376]], "atoms_Å": "Mo 0.000 0.000 0.000; F -1.398 0.516 -1.066; F 0.315 1.037 1.606; F 0.421 -1.782 0.061; F 1.440 0.663 -0.973; Mo -1.281 0.484 3.058; F 0.116 -0.033 4.124; F -1.595 -0.553 1.453; F -1.705 2.266 2.995; F -2.721 -0.179 4.030"}}, {"species": "MoF4", "name": "molybdenum tetrafluoride", "formula": "F4Mo", "spin": "triplet", "⟨S²⟩_in_ωB97M-V": 2.005, "spins_tried": ["singlet", "triplet"], "electronic_energies_of_other_low_spins_over_this_one_kJ_per_mol": {"broken-symmetry singlet (a mixture of spins, with ⟨S²⟩ = 0.99 in ωB97M-V)": {"ωB97M-V": 34.7, "PBE0-D3(BJ)": 40.0, "r²SCAN-D4": 45.6, "ωB97M(2)": 36.7}}, "starts_relaxed": {"by the learned potential": 34, "by DFT, until clearly higher": 10}, "in_PBE0-D3(BJ)": {"bonds_to_the_centre": [{"ligand": "F", "count": 4, "distances_Å": {"Mo–F": 1.848}, "bond_order": 0.82, "relaxed_force_constant_N_per_m": 440, "ligand's_intrinsic_charge_e": -0.48}], "angles_degrees": {"F–Mo–F": [109, 110]}, "centre's_charge_e": {"intrinsic": 1.93, "Bader": 2.48}, "centre's_intrinsic_spin_population": 1.72, "dipole_moment_D": 0.02, "highest_filled_level_eV": -7.46, "orbital_gap_eV": 4.89, "zero_point_energy_kJ_per_mol": 19.9, "entropy_at_298_K_J_per_mol_K": 343, "strongest_harmonic_infrared_bands_[cm⁻¹,km/mol]": [[101, 99], [685, 581]], "atoms_Å": "Mo 0.000 0.000 0.000; F 0.340 -1.694 -0.655; F -1.807 0.170 0.346; F 0.509 1.256 -1.256; F 0.954 0.265 1.561"}}], "notes_on_the_results": {"doubts": ["In ωB97M-V the broken-symmetry singlet (a mixture of spins, with ⟨S²⟩ = 2.01 in ωB97M-V) of [MoF4]2 is only 1 kJ/mol higher, which is too little to be sure of its spin."], "remarks": ["The dimer is bridged by 2 F."]}, "run_times": ["search over shapes, conformers and spins, with the learned potential OrbMol-v2, 2 runs (5 to 10 atoms): 19 to 117 s each on 4 vCPUs (AMD EPYC).", "PBE0-D3(BJ) relaxations and vibrations, in our DFT code (10 atoms): 2,560 s on 16 vCPUs (AMD EPYC).", "single points in four functionals, with PBE0's charges and bond orders, in our DFT code, 2 runs (10 atoms): 327 to 719 s each on 8 vCPUs (AMD EPYC).", "PBE0-D3(BJ) relaxations and vibrations, in our DFT code (5 atoms): 984 s on 4 vCPUs (AMD EPYC).", "single points in four functionals, with PBE0's charges and bond orders, in our DFT code, 2 runs (5 atoms): 52 to 88 s each on 4 vCPUs (AMD EPYC).", "PBE0 single points without and with spin–orbit coupling, in our DFT code, 2 runs (5 to 10 atoms): 48 to 319 s each on 4 vCPUs (AMD EPYC).", "CCSD(T) in a triple-zeta basis, and MP2 in a quadruple-zeta one, in our DFT code (10 atoms): 54 s on one H200.", "CCSD(T) in a triple-zeta basis, and MP2 in a quadruple-zeta one, in our DFT code (5 atoms): 154 s on 8 vCPUs (AMD EPYC)."]}